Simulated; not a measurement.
{"formula": "C48H20Cl4", "space_group": "P-1", "property": "relaxed structure and formation energy", "method": {"name": "r²SCAN+rVV10", "program": "dft", "known_error": "On molecular and organic crystals with hydrogen in our tests, none with a Hubbard U, it put 14 formation energies 0.1 eV per atom below their measured enthalpies, and made volumes 5% too small, on average. Its competing phases and elements may have used any of our builds. Put on one zero, their energies agreed within 0.13 meV per atom in nine of ten, but about one magnetic run in fifty ended in another state."}, "notes": ["The hull is built from a list of measured and predicted phases of these elements, in the same method. Most of those were relaxed by a learned potential and then loosely by DFT, which in a few left the potential's cell as it was.", "The formation energy leaves out zero-point energy, which matters with so much hydrogen.", "The cohesive energy is relative to free atoms, and not to free molecules.", "An organic compound can lie far above the hull and still keep, since its bonds change only over high barriers.", "The groups are judged by their atoms' distances, and leave out bonds to metals.", "A label such as C1 counts that element's sites, in the structure's order.", "The formation energy is relative to graphite, H₂ molecules and Cl₂ molecules.", "Our list of phases has no other structure of this formula, so none was compared.", "In a crystal of molecules, the gap in r²SCAN+rVV10 was typically 35 to 45% narrower than by G₀W₀ in our tests."], "structure": {"cell": {"a": 3.943, "b": 13.982, "c": 14.722, "alpha": 66.17, "beta": 85.83, "gamma": 83.95}, "sites": [["C", "2i", -0.0071, 0.2708, 0.2991], ["C", "2i", 0.0219, 0.9161, 0.5967], ["C", "2i", 0.0272, 0.7073, 0.6142], ["C", "2i", 0.0324, 0.9642, 0.7664], ["C", "2i", 0.0485, 0.8341, 0.6914], ["C", "2i", 0.0358, 0.9773, 0.4127], ["C", "2i", 0.0544, 0.8934, 0.5096], ["C", "2i", 0.0596, 0.3917, 0.3764], ["C", "2i", 0.0772, 0.9555, 0.3272], ["C", "2i", 0.1061, 0.8592, 0.7744], ["C", "2i", 0.1007, 0.9865, 0.8485], ["C", "2i", 0.1031, 0.7889, 0.5192], ["C", "2i", 0.0862, 0.3504, 0.2076], ["C", "2i", 0.1541, 0.4679, 0.2869], ["C", "2i", 0.1607, 0.4464, 0.2022], ["C", "2i", 0.2258, 0.8529, 0.3383], ["C", "2i", 0.2396, 0.9109, 0.9335], ["C", "2i", 0.2321, 0.7689, 0.4341], ["C", "2i", 0.2579, 0.7845, 0.8615], ["C", "2i", 0.3237, 0.809, 0.9397], ["C", "2i", 0.3932, 0.8351, 0.2581], ["C", "2i", 0.3984, 0.6712, 0.4428], ["C", "2i", 0.4429, 0.345, 0.6368], ["C", "2i", 0.4455, 0.2609, 0.7295], ["H", "2i", 0.0687, 0.4065, 0.4427], ["H", "2i", 0.0609, 0.0661, 0.8431], ["H", "2i", 0.1163, 0.3354, 0.141], ["H", "2i", 0.2292, 0.5423, 0.2817], ["H", "2i", 0.2956, 0.9316, 0.9941], ["H", "2i", 0.3388, 0.7069, 0.8651], ["H", "2i", 0.3068, 0.4196, 0.6276], ["H", "2i", 0.4476, 0.7504, 1.0044], ["H", "2i", 0.4124, 0.8992, 0.1866], ["H", "2i", 0.4195, 0.6083, 0.5155], ["Cl", "2i", 0.2282, 0.2761, 0.8302], ["Cl", "2i", 0.283, 0.5405, 0.0888]], "relaxed_in": "r²SCAN+rVV10", "before_relaxation": {"source": "a measured one from the Crystallography Open Database", "space_group": "P-1", "cell": {"a": 4.074, "b": 14.151, "c": 14.771, "alpha": 66.39, "beta": 86.08, "gamma": 82.83}, "sites": [["C", "2i", 0.0062, 0.2684, 0.3017], ["C", "2i", 0.017, 0.9164, 0.5968], ["C", "2i", 0.0239, 0.7097, 0.6119], ["C", "2i", 0.026, 0.9631, 0.7663], ["C", "2i", 0.0351, 0.8351, 0.6904], ["C", "2i", 0.0383, 0.9774, 0.4122], ["C", "2i", 0.0532, 0.8935, 0.5091], ["C", "2i", 0.0579, 0.3881, 0.3798], ["C", "2i", 0.0794, 0.9562, 0.3274], ["C", "2i", 0.0876, 0.8591, 0.7745], ["C", "2i", 0.1011, 0.9845, 0.8482], ["C", "2i", 0.1022, 0.7906, 0.5182], ["C", "2i", 0.1117, 0.3458, 0.2122], ["C", "2i", 0.1567, 0.4617, 0.2922], ["C", "2i", 0.1792, 0.4394, 0.2084], ["C", "2i", 0.225, 0.8536, 0.3381], ["C", "2i", 0.2295, 0.9089, 0.933], ["C", "2i", 0.2304, 0.7705, 0.4328], ["C", "2i", 0.2312, 0.7835, 0.8625], ["C", "2i", 0.2988, 0.8073, 0.9398], ["C", "2i", 0.3916, 0.836, 0.2584], ["C", "2i", 0.399, 0.6735, 0.4415], ["C", "2i", 0.4469, 0.3424, 0.637], ["C", "2i", 0.4509, 0.2596, 0.729], ["H", "2i", 0.0436, 0.403, 0.4373], ["H", "2i", 0.0607, 0.0538, 0.8439], ["H", "2i", 0.1359, 0.3322, 0.154], ["H", "2i", 0.2088, 0.5267, 0.2889], ["H", "2i", 0.2715, 0.9255, 0.9871], ["H", "2i", 0.2821, 0.7141, 0.8678], ["H", "2i", 0.339, 0.4087, 0.6291], ["H", "2i", 0.3927, 0.7547, 0.9981], ["H", "2i", 0.3946, 0.8913, 0.195], ["H", "2i", 0.4049, 0.6173, 0.5044], ["Cl", "2i", 0.2359, 0.2755, 0.829], ["Cl", "2i", 0.3148, 0.5306, 0.0971]]}}, "values": {"formation_energy_eV_per_atom": 0.025, "energy_above_hull_meV_per_atom": 167, "cohesive_energy_eV_per_atom": 5.84, "band_gap_eV": 2.2, "gap_is_direct": false, "least_direct_gap_eV": 2.28, "density_g_per_cm3": 1.66, "volume_Å3_per_atom": 10.25, "magnetic_order": "none", "covalent_groups_of_non_metals_per_formula_unit": {"C48H20Cl4": 1}, "dimensions_of_bonding": 0, "is_polar": false, "nearest_neighbours_Å": {"C–H": 1.08, "C–C": 1.37, "C–Cl": 1.73}, "neighbours": {"C1, C2, C3, C4, C5, C6, C7, C9, C10, C12, C16 and C18": "3 C at 1.40 to 1.44 Å", "C8, C11, C13, C14, C17, C19, C20, C21, C22 and C23": "1 H at 1.08 to 1.09 Å and 2 C at 1.37 to 1.41 Å (C–C–C 118 to 123°)", "C15 and C24": "2 C at 1.37 to 1.40 Å (121° apart) and 1 Cl at 1.73 Å", "H1, H2, H3, H4, H5, H6, H7, H8, H9 and H10": "1 C at 1.08 to 1.09 Å", "Cl1 and Cl2": "1 C at 1.73 Å"}, "lowest_mixture_of_other_formulas": [{"formula": "C", "share_of_atoms": 0.611}, {"formula": "CH4", "space_group": "I-43m", "share_of_atoms": 0.278, "formation_energy_eV_per_atom": -0.258, "structure_is_from": "the Materials Project"}, {"formula": "HCl", "space_group": "Cmc2_1", "share_of_atoms": 0.111, "formation_energy_eV_per_atom": -0.632, "structure_is_from": "the Materials Project"}], "energy_above_that_mixture_meV_per_atom": 167}, "measured": ["Measured at 200 K: a = 4.074 Å, b = 14.151 Å, c = 14.771 Å, α = 66.39°, β = 86.08° and γ = 82.83° (Kumar et al., The Journal of organic chemistry, 2019; COD 4034140). The relaxed volume is 4.7% smaller. In the measured cell, the relaxed fractional coordinates put every atom but H within 0.19 Å of its measured place, and every H within 0.25 Å. A measured place of H is often rough, above all where it was found with X-rays, which hardly see H and put it too near the atom that it is bonded to.", "Measured: volume 10.75 Å³/atom (200 K, diffraction)."], "notes_on_the_results": {"notes": ["DFT reaches this structure both by itself and after a learned potential has taken the relaxation's first steps. No distortion of lower symmetry was looked for, except any that an order of spins or orbitals brings, so the crystal may be unstable against one.", "The strongest bonds, judged by their lengths, form separate C₄₈H₂₀Cl₄ groups, and the shortest contact between those is H–H at 2.12 Å. Between atoms other than H it is C–C at 3.18 Å.", "No moments survive from a start with parallel spins.", "The band gap is indirect, from Γ to the zone-boundary point k = (0.5, 0.5, 0). The least direct gap lies at the zone-boundary point k = (0, 0.5, 0). Here k is in the reciprocal axes of the conventional cell."]}, "run_times": {"relaxation_and_ground_state": ["The learned potential PET-MAD, first guess at the structure, which DFT may not use (72 atoms): 31 s on 4 vCPUs (Intel Xeon).", "r²SCAN+rVV10 single point, 2 runs (72 atoms, 16 k-points, spin-polarised): 32 to 38 s each on 16 vCPUs (Intel Xeon).", "r²SCAN+rVV10 relaxation, 4 runs (72 atoms): from 18 s (20 k-points, 2 steps) to 1.9 min (16 k-points, 16 steps) on 16 vCPUs (Intel Xeon), summing to 3.7 min.", "r²SCAN+rVV10 single point with band energies, 2 runs (72 atoms, 20 k-points): 55 s (bands at 80 k-points) and 55 s (bands at 59 k-points) on 16 vCPUs (Intel Xeon).", "Together these used 1.8 vCPU-hours."]}}